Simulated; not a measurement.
{"formula": "ZnS", "space_group": "R3m", "property": "Bader charges", "method": {"name": "r²SCAN, with Bader's analysis of the density", "program": "our DFT code", "known_error": "In our tests on over 100 crystals, our DFT code's and VASP's mean charges of an element differed by 0.01 e in the median, and by about 0.3 e at most, in perchlorates, where our DFT code's match a calculation with all the electrons."}, "notes": ["A Bader charge is not an oxidation state: in a salt it's usually smaller, and in an alloy it also counts how the atoms share the space.", "Our own script averages the atoms' charges, and gives any maximum of the density on a bond between two like atoms of a non-metal or metalloid to those atoms.", "The remaining notes are on the crystal's structure and ground state.", "The gap in r²SCAN is typically 20 to 30% too narrow, by our tests."], "structure": {"cell": {"a": 3.81, "c": 168.144}, "sites": [["Zn", "3a", 0, 0, 0], ["Zn", "3a", 0, 0, 0.0371], ["Zn", "3a", 0, 0, 0.0741], ["Zn", "3a", 0, 0, 0.1297], ["Zn", "3a", 0, 0, 0.1667], ["Zn", "3a", 0, 0, 0.2222], ["Zn", "3a", 0, 0, 0.2593], ["Zn", "3a", 0, 0, 0.3148], ["Zn", "3a", 0, 0, 0.3889], ["Zn", "3a", 0, 0, 0.4445], ["Zn", "3a", 0, 0, 0.5186], ["Zn", "3a", 0, 0, 0.5741], ["Zn", "3a", 0, 0, 0.6297], ["Zn", "3a", 0, 0, 0.6852], ["Zn", "3a", 0, 0, 0.7593], ["Zn", "3a", 0, 0, 0.8149], ["Zn", "3a", 0, 0, 0.8704], ["Zn", "3a", 0, 0, 0.9445], ["S", "3a", 0, 0, 0.0232], ["S", "3a", 0, 0, 0.0603], ["S", "3a", 0, 0, 0.1158], ["S", "3a", 0, 0, 0.1528], ["S", "3a", 0, 0, 0.2084], ["S", "3a", 0, 0, 0.2454], ["S", "3a", 0, 0, 0.301], ["S", "3a", 0, 0, 0.375], ["S", "3a", 0, 0, 0.4306], ["S", "3a", 0, 0, 0.5047], ["S", "3a", 0, 0, 0.5602], ["S", "3a", 0, 0, 0.6158], ["S", "3a", 0, 0, 0.6713], ["S", "3a", 0, 0, 0.7454], ["S", "3a", 0, 0, 0.801], ["S", "3a", 0, 0, 0.8565], ["S", "3a", 0, 0, 0.9306], ["S", "3a", 0, 0, 0.9861]], "relaxed_in": "r²SCAN", "starting_structure": "a calculated one from the Materials Project"}, "values": {"mean_charges_e": {"Zn": 0.97, "S": -0.97}, "mean_basin_volumes_Å3": {"Zn": 13.1, "S": 26.0}}, "ground_state": {"method": "r²SCAN", "program": "our DFT code", "energy_above_hull_meV_per_atom": 0, "magnetic_order": "none"}, "run_times": {"this_property": ["Our DFT code, r²SCAN single point with Bader charges (36 atoms, 100 k-points): 87 s on 16 vCPUs (Intel Xeon)."]}}